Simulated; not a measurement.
{"formula": "MgZnTe2", "space_group": "R3m", "property": "Bader charges", "method": {"name": "r²SCAN+rVV10, with Bader's analysis of the density", "program": "our DFT code", "known_error": "In our tests on over 100 crystals, our DFT code's and VASP's mean charges of an element differed by 0.01 e in the median, and by about 0.3 e at most, in perchlorates, where our DFT code's match a calculation with all the electrons."}, "notes": ["Sites are numbered by element in the order of the structure's list, and are given only where an element's atoms differ by 0.05 e or more.", "A Bader charge is not an oxidation state: in a salt it's usually smaller, and in an alloy it also counts how the atoms share the space.", "Our own script averages the atoms' charges, and gives any maximum of the density on a bond between two like atoms of a non-metal or metalloid to those atoms.", "The values leave out spin–orbit coupling.", "The remaining notes are on the crystal's structure and ground state.", "The gap in r²SCAN+rVV10 is typically 20 to 30% too narrow, by our tests.", "With spin–orbit coupling a gap in r²SCAN+rVV10 is usually too narrow, so it needn't be nearer the real one than the gap without."], "caution": "The crystal's structure or ground state is in some doubt; see the notes after the results.", "values": {"mean_charges_e": {"Mg": 1.6, "Zn": 0.62, "Te": -1.11}, "charges_of_unlike_sites_e": {"Te1": -0.87, "Te2": -1.36}, "mean_basin_volumes_Å3": {"Mg": 7.4, "Zn": 17.4, "Te": 49.0}}, "structure": {"cell": {"a": 4.413, "c": 21.85}, "sites": [["Mg", "3a", 0, 0, 0], ["Zn", "3a", 0, 0, 0.4994], ["Te", "3a", 0, 0, 0.1277], ["Te", "3a", 0, 0, 0.6202]], "relaxed_in": "r²SCAN+rVV10", "starting_structure": "a calculated one from the Alexandria database"}, "ground_state": {"method": "r²SCAN+rVV10", "program": "our DFT code", "energy_above_hull_meV_per_atom": 24, "magnetic_order": "none"}, "notes_on_the_results": {"notes": ["The remaining notes are on the crystal's structure and ground state.", "Another structure of this formula, one from Alexandria in space group I-42d, lies 9 meV per atom below the crystal."]}, "run_times": {"this_property": ["Our DFT code, r²SCAN+rVV10 single point with Bader charges (4 atoms, 338 k-points): 14 s on 4 vCPUs (AMD EPYC)."]}}